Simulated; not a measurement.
{"material": "amorphous Sn₇₄Si₂₆ oxide", "family": "amorphous oxide semiconductors", "design": {"base": "Sn", "second": "Si", "second_percent": 26, "third": null, "third_percent": 0, "fourth": null, "fourth_percent": 0}, "nominal_atomic_percent": {"O": 66.67, "Si": 8.67, "Sn": 24.67}, "method": "One cell of this glass, which learned potentials quenched from the melt and DFT then relaxed. One cell's values scatter about the glass's. Springs kept the hot anions from pairing. So fast a quench leaves more disorder than a real glass has, and the composition may really crystallise or unmix. VASP then calculated the cells in r²SCAN+rVV10 at one k-point, without spin. A cell counts as relaxed if no force is over 0.15 eV/Å. A learned potential proposes how the ions follow a strain or a field, and directions in which it slides are pinned. That can leave one cell's modulus a fifth too high. The moduli are Voigt's averages, an upper bound. Neighbours are counted within 1.32 times the cation's usual distance to its three nearest anions, and their means are over the cations. The mean bond length averages each kind of bond's median. The formation energy is from the elements' crystals and molecules, whose runs had their own cutoff and k-meshes, with no correction. The electrons' responses are plain r²SCAN's. ε∞ is from our DFT code, by perturbation theory on a 3×3×3 mesh, with the cells as VASP had relaxed them. The ions' part of κ is VASP's, with Born charges from a finite field at one k-point. The spectrum is VASP's, of independent electrons on a 3×3×3 mesh, with the empty bands raised by HSE06's shift. Tauc's line is fitted where α is 30,000 to 200,000 per cm, and no gap is given where it ends well below the cells' lowest transitions. The index is at 633 nm, from our DFT code's ε∞, with that spectrum's dispersion.", "check_against_measurements": {"summary": "Against measurements on dense films and bulk glasses of oxides and oxynitrides, this method's mean error, and its root-mean-square error in a change, were: density 1% low and 5% (45 cases); Young's modulus 18% low and 21% (29 cases); index 1% high and 3% (34 cases); dielectric constant κ 3% low and 37% (76 cases); Tauc gap 13% low and 23% (31 cases, and 1 with no value). Over amorphous materials of all sorts, they were 1% high and 2% for 50 bond lengths, and 1% high and 13% for 53 coordination numbers. No formation energy or thermal conductivity was compared. Those cases had ε∞ from VASP's finite field at one k-point, so the index and κ with our DFT code's ε∞ haven't been compared with measurements.", "properties": {"density": {"bar": "met", "least_change_taken_as_resolved": "12%"}, "Young's modulus": {"bar": "missed, with an error in a change of 21% (23% among films), against a bar of 11% and 64% for predicting no change", "least_change_taken_as_resolved": "26%"}, "refractive index": {"bar": "missed, with an error in a change of 4.1% among films, against a bar of 3.5% and 19% for predicting no change", "least_change_taken_as_resolved": "7%"}, "dielectric constant κ": {"bar": "missed, with an error in a change of 37% (45% among films), against a bar of 15% and 90% for predicting no change", "least_change_taken_as_resolved": "57%"}, "mean bond length": {"bar": "missed, with an error in a change of 2.7% among films, against a bar of 2% and 22% for predicting no change", "least_change_taken_as_resolved": "4%"}, "mean coordination number": {"bar": "missed, with an error in a change of 13% (15% among films), against a bar of 10% and 69% for predicting no change", "least_change_taken_as_resolved": "17%"}}}, "atoms_in_the_cell": {"O": 68, "Si": 9, "Sn": 25}, "density_g_per_cm3": 5.622, "youngs_modulus_gpa": 110.058, "mean_coordination": 5.382, "mean_bond_length_angstrom": 1.99, "formation_energy_ev_per_atom": -2.003, "static_dielectric_constant": 12.465, "refractive_index": 1.996, "tauc_gap_ev": 2.642, "bulk_modulus_gpa": 94.179, "shear_modulus_gpa": 42.16, "electronic_dielectric_constant": 3.827, "hse06_gap_between_levels_at_gamma_ev": 2.427, "failures": [], "structure_from_the_learned_potential": {"cubic_cell_side_angstrom": 10.858, "positions_angstrom": {"O": [[5.736, 1.271, 0.532], [0.171, 4.363, 8.086], [7.843, 5.488, 5.066], [4.01, 6.772, 10.683], [1.593, 4.963, 10.252], [7.719, 3.041, 0.47], [8.682, 0.042, 9.743], [2.24, 2.226, 0.398], [9.381, 2.129, 7.82], [0.705, 1.355, 8.192], [4.964, 10.757, 3.094], [2.094, 10.707, 6.684], [2.688, 3.666, 6.537], [0.906, 0.015, 10.32], [10.577, 7.491, 9.484], [10.252, 0.855, 1.282], [9.598, 9.821, 3.106], [3.917, 0.057, 9.025], [8.165, 5.351, 2.154], [7.857, 10.562, 1.352], [2.591, 5.713, 7.87], [1.136, 9.343, 2.454], [8.88, 3.034, 3.078], [1.839, 8.69, 8.124], [5.273, 5.151, 3.608], [6.835, 6.528, 8.93], [0.246, 9.315, 5.01], [0.189, 4.121, 2.363], [2.061, 5.082, 4.449], [10.413, 4.565, 5.195], [1.753, 8.242, 10.761], [8.813, 6.295, 7.299], [7.297, 10.733, 4.015], [0.105, 6.644, 1.15], [2.956, 4.915, 1.796], [4.819, 9.417, 6.347], [3.273, 7.426, 5.866], [6.279, 2.646, 2.714], [8.484, 8.388, 5.429], [3.112, 10.532, 1.242], [2.785, 9.969, 4.508], [1.22, 1.459, 3.361], [4.848, 4.732, 6.617], [3.943, 3.719, 9.054], [7.666, 7.903, 2.685], [6.695, 2.844, 5.27], [3.791, 2.421, 4.074], [6.122, 6.475, 0.992], [8.278, 7.329, 0.179], [0.516, 6.931, 6.282], [5.882, 9.268, 0.507], [10.093, 9.131, 0.659], [10.629, 2.961, 10.52], [5.928, 7.124, 6.155], [9.643, 5.04, 10.259], [10.632, 7.204, 3.629], [2.693, 7.249, 2.729], [5.139, 3.866, 0.706], [4.367, 7.636, 8.312], [9.443, 1.539, 5.332], [4.934, 8.17, 2.818], [10.055, 10.615, 6.915], [7.127, 0.384, 6.478], [6.311, 1.382, 8.686], [6.346, 9.479, 8.878], [4.525, 1.149, 6.047], [7.264, 4.025, 7.926], [0.854, 2.085, 5.801]], "Si": [[7.625, 6.799, 1.539], [6.215, 2.703, 1.036], [0.195, 4.355, 9.672], [0.016, 8.863, 3.492], [0.178, 7.916, 0.152], [4.624, 7.875, 6.663], [10.494, 1.334, 6.79], [9.439, 10.306, 1.531], [3.62, 4.42, 7.688]], "Sn": [[7.243, 4.14, 3.73], [2.539, 7.164, 9.303], [4.408, 6.34, 2.0], [2.044, 10.68, 8.702], [5.676, 7.805, 9.979], [9.344, 3.885, 1.213], [10.196, 1.188, 9.694], [1.088, 5.011, 6.419], [3.247, 9.283, 2.722], [6.787, 0.015, 10.316], [9.518, 6.726, 5.397], [6.864, 5.645, 6.954], [3.242, 3.811, 0.092], [7.462, 2.234, 7.235], [1.224, 5.868, 2.608], [1.803, 8.755, 6.073], [3.867, 4.279, 4.766], [2.581, 1.046, 5.111], [8.692, 10.326, 5.449], [10.62, 2.781, 4.095], [1.483, 0.723, 1.397], [8.833, 6.619, 9.268], [5.305, 10.827, 7.591], [6.481, 9.519, 2.531], [5.747, 1.236, 4.355]]}}, "structure_relaxed_by_dft": {"cubic_cell_side_angstrom": 10.836, "positions_angstrom": {"O": [[5.683, 1.28, 0.527], [0.166, 4.36, 8.06], [7.824, 5.478, 5.059], [3.996, 6.747, 10.678], [1.593, 4.97, 10.225], [7.703, 3.012, 0.458], [8.637, 0.084, 9.728], [2.231, 2.212, 0.37], [9.372, 2.14, 7.785], [0.728, 1.375, 8.174], [4.942, 10.737, 3.078], [2.088, 10.684, 6.667], [2.696, 3.65, 6.52], [0.878, 0.002, 10.291], [10.564, 7.494, 9.465], [10.223, 0.882, 1.3], [9.571, 9.816, 3.114], [3.913, 0.031, 9.0], [8.164, 5.339, 2.139], [7.821, 10.552, 1.358], [2.586, 5.694, 7.852], [1.128, 9.327, 2.44], [8.857, 3.019, 3.072], [1.833, 8.662, 8.116], [5.266, 5.136, 3.592], [6.819, 6.501, 8.925], [0.24, 9.3, 5.005], [0.191, 4.104, 2.354], [2.051, 5.062, 4.437], [10.383, 4.546, 5.175], [1.76, 8.24, 10.754], [8.808, 6.29, 7.288], [7.274, 10.708, 4.021], [0.1, 6.634, 1.146], [2.941, 4.894, 1.797], [4.771, 9.396, 6.342], [3.261, 7.389, 5.848], [6.27, 2.639, 2.707], [8.473, 8.372, 5.443], [3.108, 10.505, 1.216], [2.771, 9.937, 4.487], [1.231, 1.456, 3.349], [4.857, 4.716, 6.603], [3.948, 3.721, 9.048], [7.663, 7.885, 2.694], [6.692, 2.835, 5.262], [3.785, 2.42, 4.052], [6.122, 6.461, 0.989], [8.263, 7.346, 0.171], [0.519, 6.915, 6.262], [5.838, 9.249, 0.514], [10.063, 9.135, 0.664], [10.603, 2.959, 10.491], [5.924, 7.115, 6.153], [9.615, 5.036, 10.236], [10.608, 7.189, 3.622], [2.687, 7.23, 2.728], [5.126, 3.883, 0.72], [4.353, 7.605, 8.307], [9.45, 1.503, 5.296], [4.928, 8.14, 2.83], [10.053, 10.593, 6.925], [7.14, 0.364, 6.494], [6.279, 1.392, 8.674], [6.347, 9.449, 8.869], [4.528, 1.142, 6.023], [7.263, 4.017, 7.92], [0.864, 2.101, 5.783]], "Si": [[7.625, 6.792, 1.534], [6.193, 2.702, 1.03], [0.192, 4.356, 9.646], [0.01, 8.848, 3.484], [0.179, 7.922, 0.164], [4.605, 7.848, 6.655], [10.497, 1.336, 6.768], [9.406, 10.31, 1.539], [3.624, 4.408, 7.672]], "Sn": [[7.233, 4.136, 3.722], [2.518, 7.128, 9.303], [4.404, 6.317, 1.99], [2.037, 10.651, 8.685], [5.666, 7.783, 9.966], [9.325, 3.863, 1.201], [10.171, 1.193, 9.646], [1.087, 4.993, 6.398], [3.239, 9.257, 2.7], [6.745, 0.026, 10.306], [9.498, 6.707, 5.382], [6.857, 5.637, 6.954], [3.237, 3.801, 0.093], [7.445, 2.228, 7.229], [1.22, 5.853, 2.599], [1.799, 8.729, 6.065], [3.866, 4.273, 4.755], [2.582, 1.036, 5.092], [8.694, 10.307, 5.439], [10.603, 2.768, 4.07], [1.476, 0.713, 1.384], [8.821, 6.617, 9.25], [5.311, 10.795, 7.57], [6.463, 9.488, 2.536], [5.737, 1.241, 4.324]]}}, "run_times": ["r²SCAN response to a field in our DFT code, 4 runs (99 to 102 atoms): 27 to 31 s each on one H100."]}